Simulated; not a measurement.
{"material": "amorphous Hf₅₆Nb₄₄ oxide", "nominal_atomic_percent": {"Hf": 17.39, "Nb": 13.66, "O": 68.94}, "how_its_cells_were_made": "The learned potential PET-MAD-S 1.6 cooled 6 melts of about 102 atoms (starting temperature 4000 to 4500 K) at 89 to 99 K/ps, with its pressure corrected to DFT's, to 45% of their starting temperature, and then to 300 K in a few ps. VASP, in r²SCAN+rVV10 without spin, then relaxed each glass's atoms and volume at 0 K. Springs kept the hot anions from pairing. So fast a quench leaves more disorder than a real glass has, and the composition may really crystallise or unmix.", "cell": "Number 2 of 6. One cell's values scatter about the glass's.", "atoms_in_the_cell": {"Hf": 18, "Nb": 14, "O": 71}, "structure": {"method": "A learned potential's quench, last relaxed in r²SCAN+rVV10 by our DFT code.", "cubic_cell_side_angstrom": 10.974, "positions_angstrom": {"Hf": [[7.31, 5.38, 6.01], [8.73, 2.21, 6.1], [2.39, 1.03, 1.52], [1.28, 4.85, 8.11], [8.09, 8.3, 0.82], [0.19, 10.2, 6.89], [1.27, 1.93, 9.7], [5.92, 8.95, 5.84], [4.04, 4.15, 9.92], [1.17, 7.18, 5.68], [6.02, 7.24, 9.06], [7.88, 0.8, 0.83], [2.99, 9.84, 4.7], [7.98, 10.29, 8.86], [10.95, 9.94, 10.4], [1.5, 4.64, 1.14], [4.75, 0.79, 9.64], [10.64, 4.49, 4.5]], "Nb": [[9.19, 8.3, 4.46], [5.39, 7.04, 3.14], [0.59, 7.97, 2.5], [9.77, 6.1, 10.11], [4.93, 9.94, 2.02], [2.96, 8.52, 8.55], [7.14, 4.39, 10.9], [5.42, 2.83, 6.92], [4.07, 6.03, 6.51], [2.61, 1.52, 6.72], [5.03, 3.6, 2.08], [9.33, 2.67, 9.1], [6.47, 1.51, 3.92], [10.35, 0.78, 3.71]], "O": [[4.32, 0.11, 0.62], [8.67, 4.16, 5.01], [0.79, 4.29, 2.93], [1.36, 8.76, 9.39], [1.56, 0.2, 10.83], [3.06, 6.35, 5.06], [8.36, 1.27, 8.07], [9.89, 3.22, 7.37], [10.31, 1.16, 9.89], [7.64, 9.27, 4.71], [6.86, 9.96, 1.54], [4.72, 5.36, 2.96], [5.34, 4.65, 6.04], [3.59, 4.51, 0.97], [4.77, 7.71, 7.25], [1.77, 0.36, 5.44], [3.97, 10.01, 9.0], [3.32, 2.18, 10.05], [7.01, 7.28, 2.38], [8.12, 2.59, 10.79], [3.99, 7.38, 9.58], [10.61, 5.26, 0.48], [1.39, 2.65, 0.7], [7.15, 6.4, 7.69], [1.77, 8.37, 4.01], [10.46, 9.87, 3.94], [10.89, 6.68, 4.06], [4.22, 1.19, 7.64], [5.78, 3.23, 3.92], [3.79, 2.28, 2.35], [2.28, 6.66, 7.49], [7.87, 6.38, 10.91], [1.0, 1.04, 2.92], [9.93, 0.43, 5.97], [4.41, 10.16, 6.02], [6.68, 0.43, 10.02], [1.74, 2.86, 7.74], [1.53, 6.73, 1.62], [6.56, 1.75, 2.01], [7.05, 8.64, 9.98], [9.44, 0.87, 2.05], [6.43, 1.49, 5.97], [8.55, 6.76, 5.19], [8.59, 4.55, 9.48], [3.69, 2.67, 5.76], [5.48, 10.93, 3.68], [4.68, 8.16, 1.57], [9.88, 7.92, 10.7], [7.03, 4.51, 1.71], [1.4, 0.42, 8.08], [10.56, 2.49, 4.76], [10.75, 6.15, 8.55], [2.13, 4.86, 9.95], [10.48, 8.39, 6.04], [5.5, 2.84, 8.79], [3.11, 10.46, 2.76], [0.52, 9.35, 1.3], [8.3, 1.37, 4.2], [0.05, 3.55, 9.48], [9.96, 9.84, 8.47], [9.45, 8.03, 2.47], [4.66, 8.67, 3.97], [8.89, 10.16, 10.91], [5.71, 5.4, 9.93], [7.26, 3.56, 7.02], [5.89, 6.85, 5.11], [5.53, 3.21, 0.2], [6.92, 9.46, 7.47], [3.66, 4.64, 7.85], [2.03, 8.97, 6.56], [0.73, 5.15, 6.06]]}}, "density": {"method": "The volume that VASP's r²SCAN+rVV10 gave after the learned potential's quench.", "known_error": "It was 4% from the measured density (root mean square) in 45 oxide glasses and dense films.", "g_per_cm3": 7.1}, "thermal_conductivity": {"method": "Calculated by the harmonic theory of Allen and Feldman, in r²SCAN+rVV10 without spin, by our plane-wave PAW DFT code. That relaxed the cell's atoms again at its volume, to 0.003 eV/Å, and found its force constants by perturbation theory, at 500 eV and Γ. They were interpolated to 4×4×4 wavevectors, with the long-ranged forces of the Born charges. A mode's diffusivity sums its couplings to the others by the heat flux, and we gave that sum's delta function a Gaussian's standard deviation of 1.1 meV, which is four spacings of the lower half of the modes. The modes have Bose–Einstein statistics, and the structure is frozen at every temperature. Anharmonicity, the long free paths of sound waves, any electrons' heat and a film's interfaces are left out.", "known_error": "It usually reads low, and it failed its check on films. For about 55 bulk oxide glasses at room temperature, it gave a median 0.8 of the measured value, and 0.65 to 1.1 for eight in ten. About a quarter of those were measured as diffusivities, which we multiplied by our own heat capacities. For 19 oxide and nitride films the median was 0.8 too, but that range was 0.5 to 1.6, and it predicted the changes between one laboratory's films no better than assuming none. In–Zn and In–Ga–Zn oxides read 0.45 to 0.75, and no oxide of Hf or Zr could be checked. Other temperatures are nearly unchecked, and the cold values can be much lower still, as Si₃N₄'s was at 100 K.", "cautions": ["Some of these results are doubtful; see the notes after them."], "at_300_k_w_per_m_k": 0.799, "along_x_y_and_z_at_300_k_w_per_m_k": [0.779, 0.864, 0.754], "by_temperature_w_per_m_k": {"100 K": 0.393, "150 K": 0.541, "200 K": 0.653, "250 K": 0.737, "300 K": 0.799, "400 K": 0.879, "500 K": 0.925, "600 K": 0.954}, "notes_on_the_results": {"cautions": ["In this cell, some interpolated modes away from Γ are imaginary, and are left out."]}}, "dielectric_response": {"method": "Perturbation theory in r²SCAN+rVV10 by our DFT code, on a shifted 2×2×2 mesh, with the ions' part from the harmonic modes at Γ. One soft mode can dominate that part in a cell.", "known_error": "These weren't themselves checked against measurements. In 356 oxide cells both constants were a median 2% above those of a method in VASP, whose static constant erred by about 25% against measured oxides. That one was 1.6 to 1.8 times too high for five of nine films with much La or Zr, and only 0.4 to 0.6 of the four highest measured constants, those of Nb₂O₅, SrTa₂O₆, LaLuO₃ and a bismuth borate.", "electronic_dielectric_constant": 4.56, "static_dielectric_constant": 28.8, "mean_born_charges_e": {"Hf": 5.35, "Nb": 5.67, "O": -2.47}}, "run_times": ["r²SCAN+rVV10 relaxation, perturbation theory with a field and Allen–Feldman sums in our DFT code (103 atoms): 870 s on 16 vCPUs (AMD EPYC)."]}